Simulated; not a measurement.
{"formula": "NbBr5", "space_group": "P-1", "property": "relaxed structure and ground state", "method": {"name": "r²SCAN0", "program": "dft", "in_general": "The crystal is relaxed with density functional theory in a plane-wave PAW code, using r²SCAN0, a hybrid of r²SCAN with a quarter of exact exchange, with spin. DFT starts from a learned potential's guess (PET-MAD or PET-OMat) where that lies near the starting structure, and from the starting structure too where the guess goes far. A few collinear magnetic orders are tried wherever a moment survives, and the relaxation keeps the starting symmetry unless such an order lowers it. All this is at 0 K, for perfectly ordered crystals, without zero-point energy, spin–orbit coupling, a Hubbard U or long-range dispersion forces. Here r²SCAN relaxes each crystal first and searches its magnetic orders. r²SCAN0 then relaxes it again on a coarser k-mesh, and its energy is corrected to the usual mesh by the change that r²SCAN shows between the two. In HSE06, where we tested it, that leaves an error of about 2 meV per atom in an insulator, and up to 20 in a metal. Where both functionals give a crystal no moments and a gap of over 0.15 eV, and r²SCAN shows that the coarser mesh displaces its structure, that is corrected in the same way."}, "values": {"volume_Å3_per_atom": 33.58, "density_g_per_cm3": 4.06, "formation_energy_eV_per_atom": -1.078, "band_gap_eV": 3.5, "least_direct_gap_eV": 3.57, "magnetic_order": "none"}, "structure": {"cell": {"a": 6.727, "b": 7.306, "c": 9.849, "alpha": 109.27, "beta": 91.01, "gamma": 116.04}, "sites": [["Nb", "2i", 0.1039, 0.2185, 0.2208], ["Br", "2i", 0.0734, 0.8173, 0.5724], ["Br", "2i", 0.1183, 0.6277, 0.8531], ["Br", "2i", 0.2356, 0.179, 0.9567], ["Br", "2i", 0.2993, 0.0108, 0.2455], ["Br", "2i", 0.4379, 0.569, 0.3278]], "relaxed_in": "r²SCAN0", "starting_structure": "a measured one from the Crystallography Open Database", "before_relaxation": {"space_group": "P-1", "cell": {"a": 6.461, "b": 7.031, "c": 9.584, "alpha": 108.84, "beta": 90.89, "gamma": 116.16}, "sites": [["Nb", "2i", 0.1066, 0.2225, 0.2237], ["Br", "2i", 0.0778, 0.815, 0.5637], ["Br", "2i", 0.1233, 0.6183, 0.8526], ["Br", "2i", 0.2479, 0.1873, 0.9552], ["Br", "2i", 0.3074, 0.0057, 0.2482], ["Br", "2i", 0.4542, 0.5844, 0.3336]]}}, "measured": ["Measured at 215 K: a = 6.461 Å, b = 7.031 Å, c = 9.584 Å, α = 108.84°, β = 90.89° and γ = 116.16° (Tragl and Meyer, Zeitschrift für Kristallographie - New Crystal Structures 222, 161, 2007; COD 8102968). The relaxed volume is 10.9% larger. In the measured cell, the relaxed fractional coordinates put every atom within 0.11 Å of its measured place."], "notes_on_the_results": {"notes": ["Relaxed NbBr₅: space group P-1, 12 atoms in the primitive cell, 33.58 Å³ per atom, 4.06 g/cm³", "Neighbours: Nb has 6 Br at 2.41 to 2.73 Å [NbBr₆ octahedron, uneven bonds, angles 79 to 103°]. Br1 has 1 Nb at 2.41 Å. Br2 has 1 Nb at 2.45 Å. Br3 has 2 Nb at 2.72 and 2.73 Å (101° apart). Br4 has 1 Nb at 2.46 Å. Br5 has 1 Nb at 2.41 Å.", "The strongest bonds, judged by their lengths, form separate Nb₂Br₁₀ groups, and the shortest contact between those is Br–Br at 3.86 Å.", "Formation energy: −1.078 eV per atom, from bcc Nb (space group Im-3m) and solid Br₂ (space group Cmce).", "Magnetism: no moments.", "r²SCAN had relaxed the crystal to 33.42 Å³ per atom.", "Band gap (r²SCAN0): 3.50 eV, indirect, from a point near k = (0.19, −0.24, 0.12) to a point near k = (0.29, 0.19, −0.35). The least direct gap is 3.57 eV, at a point near k = (0.19, −0.24, 0.12). On this structure r²SCAN's gap is 1.90 eV, and its least direct gap is 1.95 eV. Here k is in the reciprocal axes of the conventional cell."]}, "run_times": {"this_calculation": ["r²SCAN single point, 2 runs (12 atoms): 6 s (18 k-points) and 15 s (24 k-points, spin-polarised) on 4 vCPUs (AMD EPYC).", "r²SCAN single point (12 atoms, 120 k-points): 28 s on 16 vCPUs (AMD EPYC).", "r²SCAN relaxation, 2 runs (12 atoms): 9 s (120 k-points, 2 steps) and 10 s (24 k-points, 7 steps) on 16 vCPUs (Intel Xeon).", "r²SCAN0 relaxation (12 atoms, 18 k-points, 7 steps): 71 s on 16 vCPUs (Intel Xeon).", "r²SCAN single point with band energies, 3 runs (12 atoms, 24 k-points): from 5 s (bands at 53 k-points) to 13 s (bands at 106 k-points) on 16 vCPUs, summing to 27 s.", "r²SCAN0 single point with band energies (12 atoms, 24 k-points, bands at 6 k-points): 26 s on 16 vCPUs (AMD EPYC).", "Together these used 47 vCPU-minutes."]}}